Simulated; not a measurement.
{"formula": "ThN", "space_group": "Fm-3m", "property": "relaxed structure and ground state", "method": {"name": "r²SCAN+D4", "program": "dft", "in_general": "The crystal is relaxed with density functional theory in a plane-wave PAW code, using r²SCAN+D4, with spin. That is r²SCAN, a meta-GGA functional, with the D4 correction for dispersion forces. DFT starts from a learned potential's guess (PET-MAD or PET-OMat) where that lies near the starting structure, and from the starting structure too where the guess goes far. A few collinear magnetic orders are tried wherever a moment survives, and the relaxation keeps the starting symmetry unless such an order lowers it. All this is at 0 K, for perfectly ordered crystals, without zero-point energy, spin–orbit coupling or a Hubbard U. D4 adds an attraction between pairs of atoms, whose strength goes by their elements, their numbers of neighbours and their estimated charges, and a term for triples. For many elements the pairs' strength can change abruptly with the number of neighbours, which put steps of up to 40 meV per atom in the energies of their measured crystals as we scaled the cells. Such steps turned up with Be, Na, Mg, K, Ca, Cr, Mn, Fe, Co, Ni, Rb, Sr, Tc, Ru, Pd, In, Sn, Cs, Ba, Eu, Re, Os, Tl and Pb, though seldom with some of them. Smaller ones, of up to about 7 meV per atom, also turned up with some of the other elements, most often Mo and W."}, "notes": ["Thorium has no stable isotope, so this crystal is radioactive."], "structure": {"cell": {"a": 5.157}, "sites": [["Th", "4a", 0, 0, 0], ["N", "4b", 0.5, 0.5, 0.5]], "relaxed_in": "r²SCAN+D4", "starting_structure": "a measured one from the Crystallography Open Database", "before_relaxation": {"space_group": "Fm-3m", "cell": {"a": 5.15}, "sites": [["Th", "4a", 0, 0, 0], ["N", "4b", 0.5, 0.5, 0.5]]}}, "values": {"volume_Å3_per_atom": 17.14, "density_g_per_cm3": 11.92, "formation_energy_eV_per_atom": -1.793, "band_gap_eV": 0.0, "magnetic_order": "none"}, "measured": ["Measured at an unlisted temperature: a = 5.150 Å (Holleck and Smailos, Journal of Nuclear Materials 91, 237, 1980; COD 1538279). The relaxed volume is 0.4% larger."], "notes_on_the_results": {"notes": ["Relaxed ThN: space group Fm-3m, 2 atoms in the primitive cell, 17.14 Å³ per atom, 11.92 g/cm³", "Neighbours: Th has 6 N at 2.58 Å and 12 Th at 3.65 Å [ThN₆ octahedron]. N has 6 Th at 2.58 Å.", "Formation energy: −1.793 eV per atom, from fcc Th (space group Fm-3m) and N₂ molecules.", "Magnetism: no moments. No lower state came from starting with parallel spins.", "Band gap (r²SCAN+D4): none, so it is a metal. The density of states at the Fermi level, averaged over about 0.1 eV, is 0.51 per eV per atom."]}, "run_times": {"this_calculation": ["r²SCAN+D4 single point, 4 runs (2 atoms): from 3 s (7×7×7 k-mesh, spin-polarised) to 6 s (12×12×12 k-mesh, spin-polarised, light settings) on 4 vCPUs, summing to 18 s.", "r²SCAN+D4 relaxation, 2 runs (2 atoms): 5 s (14×14×14 k-mesh, 5 steps) and 10 s (18×18×18 k-mesh, 4 steps) on 4 vCPUs.", "r²SCAN+D4 single point with band energies (2 atoms, 11×11×11 k-mesh, bands at 199 k-points): 3 s on 4 vCPUs (AMD EPYC).", "Together these used 2.4 vCPU-minutes."]}}